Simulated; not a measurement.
{"material": "amorphous Si₄₉Sr₄₄Ti₇ oxynitride with 14% N", "family": "silicate, aluminate and oxynitride glasses", "design": {"Al": 0, "Mg": 0, "Sr": 44, "La": 0, "Y": 0, "Sc": 0, "Ta": 0, "Ti": 7, "nitrogen": 14}, "nominal_atomic_percent": {"Si": 19.93, "Sr": 17.9, "Ti": 2.85, "O": 51.01, "N": 8.3}, "method": "A learned potential (a NEP fitted to r²SCAN) cooled 16 melts of about 401 atoms from 3704 K at 7 K/ps in LAMMPS. Anions were kept from pairing in the melts, and any percentage of N in the name is of the anions. The densities and neighbours are the potential's, at 300 K, over the 16 that stayed amorphous. The mean coordination counts the anions around a cation, which lie within 2.1 Å of Si, 3.3 Å of Sr and 2.55 Å of Ti, or 0.1 Å more for nitrogen. The neighbours are counted in the same way. The rest are means over small cells, which the potential quenched faster. r²SCAN in the DFT code relaxed the atoms without spin, in a cell whose volume the potential had set, and HSE06 was run on the result. A gap lies between a cell's highest filled and lowest empty levels at Γ, so tail and defect states count. The formation energy is from the elements' crystals and O₂ and N₂ molecules, with no correction. The quench is many orders of magnitude faster than any real melt's, and the glass has no hydrogen or pores, so a deposited film may be denser or lighter. This composition may crystallise, unmix or lose nitrogen when it is really melted.", "check_against_measurements": {"summary": "This method's density was compared with 56 measurements on bulk silicate, aluminate and oxynitride glasses, of which 23 were new after the potential's last refit. It was 4% low on average and 11% low at worst, in the only glass with Ta, and a change between two glasses was off by 3.7% (root mean square). Only one glass had Ti, and every one with nitrogen also had Mg, Sr, Sc, Y or La. The number density is the same quantity over the known mean mass, so it has the same errors. No deposited film was compared, and nor was any gap, formation energy or coordination number.", "properties": {"density": {"bar": "met", "least_change_taken_as_resolved": "8%"}, "number density": {"bar": "met", "least_change_taken_as_resolved": "8%"}}}, "density_g_per_cm3": {"mean": 3.558, "standard_error": 0.007}, "atoms_per_nm3": {"mean": 67.019, "standard_error": 0.132}, "mean_coordination": {"mean": 5.334, "standard_error": 0.016}, "formation_energy_ev_per_atom": {"mean": -2.865, "standard_error": 0.015}, "r2scan_gap_ev": {"mean": 2.721, "standard_error": 0.134}, "hse06_gap_ev": {"mean": 3.9, "standard_error": 0.148}, "each_glass_density_g_per_cm3": [3.569, 3.553, 3.533, 3.606, 3.521, 3.622, 3.561, 3.546, 3.522, 3.561, 3.569, 3.512, 3.559, 3.562, 3.564, 3.574], "neighbours": {"Si": {"O": {"number": 3.185, "distance_angstrom": 1.649}, "N": {"number": 0.817, "distance_angstrom": 1.706}}, "Sr": {"O": {"number": 6.132, "distance_angstrom": 2.664}, "N": {"number": 0.776, "distance_angstrom": 2.834}}, "Ti": {"O": {"number": 3.676, "distance_angstrom": 1.934}, "N": {"number": 1.082, "distance_angstrom": 1.983}}}, "small_cells": {"asked": 6, "relaxed": 6, "with_hse06": 6, "whose_relaxation_ended_early": 0, "with_crystalline_order": 0}, "run_times": ["a learned potential's quench at 7 K/ps in LAMMPS, 4 melts to a run, 4 runs (396 to 403 atoms): 2,949 to 2,991 s each on 4 vCPUs (AMD EPYC).", "a learned potential's quench of 6 small cells in LAMMPS (79 atoms): 155 s on 4 vCPUs (AMD EPYC).", "r²SCAN relaxation, 6 runs (76 to 81 atoms): 39 to 155 s each on 16 vCPUs (Intel Xeon).", "r²SCAN single point, 6 runs (76 to 81 atoms): 8 to 18 s each on 16 vCPUs (Intel Xeon).", "HSE06 single point, 6 runs (76 to 81 atoms): 21 to 33 s each on 16 vCPUs (Intel Xeon)."]}